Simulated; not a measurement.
{"defect": "a vacancy of Si", "place": "3.5 Å into the Si from interface 1, Si(001) under Si₂N₂O", "stack": "Si₂N₂O on Si(001)", "series": ["the Si vacancy in a stack of Si₂N₂O on Si(001), by its depth at interface 1, Si(001) under Si₂N₂O"], "model": "The clean cell has 244 atoms and is 11.5 × 11.5 Å in the plane. It repeats 18 Å of Si and 10 Å of amorphous Si₂N₂O, with no vacuum. In the plane the Si has r²SCAN's lattice constant (a = 5.444 Å). The film is one small, fully bonded network of about 2.9 g/cm³, which stands in for the glass. The channel's atoms with one, two and three bonds to O or N number 2, 6 and 1 at interface 1, and 2, 6 and 1 at interface 2. The cell is one of 48 networks that were annealed by switching bonds under a model of springs, with eight H atoms on chosen sorts of site. The learned potential PET-MAD relaxed the lowest, and r²SCAN chose among eight for a low energy, a clean gap, a small field in the channel and a usual density. The first choice broke bonds as it aged, and this is a later one. The cell was aged until 47 anneals and pushes with PET-MAD proposed nothing that r²SCAN put 0.01 eV lower. r²SCAN then relaxed its atoms and its period. A real interface has many local structures, and this is only one.", "method": "Plane-wave PAW DFT in our DFT code, with waves that fade out about a cutoff of 510 eV and end at 561, the one k-point (¼, ¼, ¼) and 0.01 eV of Gaussian smearing. The meta-GGA r²SCAN and the screened hybrid HSE06 each relaxed all the atoms, at a fixed lattice. The learned potential PET-MAD, which knows no charge, relaxed 66 starts near this site and proposed 24 forms. Rough neutral single points, and then the relaxed states' orbitals, suggested which charges could be stable with the Fermi level between about -0.2 and 1.4 eV on HSE06's scale below. No charge past ±4 was tried, nor past ±2 in a cell that differs from the clean one only by an O atom or an added H. r²SCAN relaxed the likeliest forms, and some that were built by rule, with the charge +3, +2, +1, 0, −1, −2, −3 or −4. In each charge that it held, it also relaxed any new form among the lowest two that another learned potential found from those forms and 32 or more distortions. That search had two rounds, whose starts and forms are counted together, repeats included. The second had more and other distortions, and handed up to twice as many forms to r²SCAN. HSE06 relaxed the lowest of them and further starts, with the charge +3, +2, +1, 0, −1, −2, −3 or −4. Each charge's lowest state was then solved again, in every functional, with a free spin and a search for lower electronic states. A charge counts only if it stays at the defect. Its periodic images are removed by this study's own solution of Komsa and Pasquarello's model, with a Gaussian charge and a fitted dipole between layers of calculated permittivity, lined up at the far atoms. As a check, HSE06 relaxed each state again in a cell of twice the area, without that search. A layer's band edges are calculated apart, in the same functional on a k-mesh, and lined up by the potential at its inner atoms. They are the bulk material's, and lack a thin layer's confinement, though a monolayer's are those of the lone sheet. A crystal's have r²SCAN's shift from spin–orbit coupling, which nothing else has, and a glass's lie in the tails of its bands. No energy has vibrations or temperature.", "known_errors": "Against 10 measured levels of dangling bonds at Si and SiC under SiO₂, HSE06 was 0.58 eV off on average (28% of the gap). That failed our check, as it did no better between like cases than predicting no change. On Si its +1/0 levels were on average 0.31 eV too low (28%), and its 0/−1 levels 0.13 eV too high (12%). On SiC those of a C adatom over a second-layer C, which may not be the measured centre, were 2.01 eV too high (62%). Against 46 measured levels of main-group defects in bulk crystals, placed in the middle of such stacks' channels, HSE06 gave a value for 43, and was 0.13 eV off on average (7% of the gap). That missed our marks, but beat predicting no change between like cases. Against 24 measured levels of transition metals placed likewise, HSE06 was 0.18 eV off on average (13% of the gap). That passed our check. Against 9 measured levels in insulators, which are less surely assigned, HSE06 gave a value for 7, and was 0.54 eV off on average (8% of the insulator's calculated gap), mostly too low. That missed our marks, but beat predicting no change between like cases. Against 36 measured valence offsets at insulators, HSE06 was 0.73 eV off on average (36% of their size), mostly too low. That missed our marks, but beat predicting no change between like cases. HSE06's isotropic hyperfine couplings were a median of 22% from 9 measured ones. That missed our marks, but beat predicting no change between like cases. A 4×4 k-mesh moved r²SCAN's formation energies of seven defects by up to 0.03 eV (about 1%) in a stack on Si that is 12 Å wide, and a Si vacancy's by 0.18 eV (about 5%) in one of 11 Å. The search for forms had one round unless the method says two, and it can miss a lower one, above all in a glass. After one round, a harder search put some charge over 0.1 eV lower in r²SCAN in 18 of 70 random defects, by 0.55 eV on average (19% of those formation energies) and up to 1.3. After two, a third round did so in 8 of 50 others, by 0.47 eV on average (23% of those formation energies) and up to 1.0. A state with fewer than two unpaired electrons had our DFT code's light search for lower electronic states, and its standard one lowered none of 180 such states. In 139 defects, VASP's r²SCAN levels on the same structures differed by 0.02 eV on average (0.8% of the first layer's HSE06 gap).", "notes": ["In r²SCAN charge +2 lies 0.96 eV lower, by its relaxation alone, once the defect has moved to a site nearby, which isn't counted here.", "In r²SCAN charge −1 lies 0.34 eV lower, by its relaxation alone, once the defect has moved to a site nearby, which isn't counted here.", "HSE06's charge +2 has opposed spins, and is a broken-symmetry state.", "HSE06's charge +1 has opposed spins, and is a broken-symmetry state.", "HSE06's charge 0 has opposed spins, and is a broken-symmetry state.", "HSE06's charge −1 has opposed spins, and is a broken-symmetry state.", "At a level outside the gap of Si, one of the two charges would in time give its carrier to those bands. It stays at the defect here, since this thin cell's gap is wider or its own atoms hold it."], "conventions": "Edges, levels and orbitals count from each functional's own valence edge of Si, where that layer comes nearest to the defect. A formation energy has the Fermi level there, and exchanges atoms with Si. A solid element has its r²SCAN structure, a dense k-mesh, and no spin unless it's Cr, Mn, Fe, Co or Ni. Atoms keep their numbers in the clean stack. The near atoms' places count from the defect's centre, with z across the layers. Each is at its periodic image nearest that, so a bond may cross the cell's edge. An IAO charge is an atom's charge in our DFT code's intrinsic atomic orbitals. A distortion includes any shift of whole layers against each other, which so small a cell can exaggerate.", "the_site_in_the_clean_stack_in_HSE06": {"atoms": [{"atom": "Si97", "bonds_angstrom": ["Si 2.387", "Si 2.416", "Si 2.417", "Si 2.442"], "bond_angles_degrees": [105.8, 107.8, 108.0, 108.9, 110.0, 115.9], "iao_charge": 0.01}], "distances_between_its_neighbours_angstrom": [3.83, 3.88, 3.91, 3.95, 3.96, 4.12]}, "band_edges_eV": {"HSE06": {"Si": {"valence": 0.0, "conduction": 1.13}, "amorphous Si₂N₂O": {"valence": -1.49, "conduction": 3.52}}, "HISS": {"Si": {"valence": 0.0, "conduction": 1.41}, "amorphous Si₂N₂O": {"valence": -1.78, "conduction": 4.1}}, "TASK": {"Si": {"valence": 0.0, "conduction": 1.0}, "amorphous Si₂N₂O": {"valence": -1.38, "conduction": 3.91}}, "r²SCAN": {"Si": {"valence": 0.0, "conduction": 0.76}, "amorphous Si₂N₂O": {"valence": -1.13, "conduction": 2.94}}, "G₀W₀ from HSE06, in the bulk crystal, on HSE06's scale, with no like correction to the defect's levels": {"known_error": "G₀W₀'s edges aren't shown to be better than the hybrids'. It has no vertex terms or vibrations, its gap of Si is 1.41 eV, or 26% over the 1.12 measured at room temperature, and a start from r²SCAN made seven crystals' gaps 6 to 15% narrower.", "Si": {"valence": -0.55, "conduction": 0.86}}}, "lowest held charges as the Fermi level rises through the gap of Si": {"HSE06": ["+1", "0", "−1", "−2"], "HISS": ["+1", "0", "−1"], "TASK": ["0", "−1", "−2"], "r²SCAN": ["0", "−1"]}, "charge_transition_levels": [{"charges": "+2/+1", "eV": {"HSE06": -0.28, "HISS": -0.19, "TASK": -0.61, "r²SCAN": -0.33}, "against Si": {"under the valence edge": ["HSE06", "HISS", "TASK", "r²SCAN"]}, "in_HSE06": {"both_charges_can_be_the_lowest": true, "mass_weighted_distortion_angstrom_root_u": 2.3, "from the edges of Si, eV": {"over_valence": -0.28, "under_conduction": 1.41}, "from the edges of amorphous Si₂N₂O, eV": {"over_valence": 1.21, "under_conduction": 3.8}, "at the fixed atoms of charge +2": {"vertical_level_eV": -0.13, "relaxation_energy_eV": 0.15}, "eV in a cell of twice the area": -0.32}}, {"charges": "+1/0", "eV": {"HSE06": 0.07, "HISS": 0.14, "TASK": -0.21, "r²SCAN": -0.12}, "against Si": {"in the gap": ["HSE06", "HISS"], "under the valence edge": ["TASK", "r²SCAN"]}, "in_HSE06": {"both_charges_can_be_the_lowest": true, "from the edges of Si, eV": {"over_valence": 0.07, "under_conduction": 1.06}, "from the edges of amorphous Si₂N₂O, eV": {"over_valence": 1.56, "under_conduction": 3.45}, "at the fixed atoms of charge +1": {"vertical_level_eV": 0.2, "relaxation_energy_eV": 0.13}, "at the fixed atoms of charge 0": {"vertical_level_eV": -0.05, "relaxation_energy_eV": 0.12}, "eV in a cell of twice the area": -0.04}}, {"charges": "0/−1", "eV": {"HSE06": 0.75, "HISS": 1.07, "TASK": 0.5, "r²SCAN": 0.53}, "against Si": {"in the gap": ["HSE06", "HISS", "TASK", "r²SCAN"]}, "in_HSE06": {"both_charges_can_be_the_lowest": true, "from the edges of Si, eV": {"over_valence": 0.75, "under_conduction": 0.37}, "from the edges of amorphous Si₂N₂O, eV": {"over_valence": 2.24, "under_conduction": 2.76}, "at the fixed atoms of charge 0": {"vertical_level_eV": 0.95, "relaxation_energy_eV": 0.2}, "at the fixed atoms of charge −1": {"vertical_level_eV": 0.58, "relaxation_energy_eV": 0.18}, "eV in a cell of twice the area": 0.84}}, {"charges": "−1/−2", "eV": {"HSE06": 1.1, "HISS": 1.47, "TASK": 0.91, "r²SCAN": 0.86}, "against Si": {"in the gap": ["HSE06", "TASK"], "over the conduction edge": ["HISS", "r²SCAN"]}, "in_HSE06": {"both_charges_can_be_the_lowest": true, "mass_weighted_distortion_angstrom_root_u": 2.2, "from the edges of Si, eV": {"over_valence": 1.1, "under_conduction": 0.02}, "from the edges of amorphous Si₂N₂O, eV": {"over_valence": 2.59, "under_conduction": 2.41}, "at the fixed atoms of charge −1": {"vertical_level_eV": 1.36, "relaxation_energy_eV": 0.26}, "at the fixed atoms of charge −2": {"vertical_level_eV": 0.93, "relaxation_energy_eV": 0.17}, "eV in a cell of twice the area": 1.07}}, {"charges": "−2/−3", "eV": {"HSE06": 1.53, "HISS": 1.99, "TASK": 1.38, "r²SCAN": 1.14}, "against Si": {"over the conduction edge": ["HSE06", "HISS", "TASK", "r²SCAN"]}, "in_HSE06": {"both_charges_can_be_the_lowest": true, "mass_weighted_distortion_angstrom_root_u": 2.3, "from the edges of Si, eV": {"over_valence": 1.53, "under_conduction": -0.4}, "from the edges of amorphous Si₂N₂O, eV": {"over_valence": 3.02, "under_conduction": 1.99}, "at the fixed atoms of charge −3": {"vertical_level_eV": 1.37, "relaxation_energy_eV": 0.16}, "eV in a cell of twice the area": 1.45}}], "U = E(q+1) + E(q−1) − 2E(q), in eV, by q": {"+1": {"HSE06": 0.35, "HISS": 0.33, "TASK": 0.4, "r²SCAN": 0.21}, "0": {"HSE06": 0.69, "HISS": 0.93, "TASK": 0.71, "r²SCAN": 0.65}, "−1": {"HSE06": 0.35, "HISS": 0.41, "TASK": 0.41, "r²SCAN": 0.33}, "−2": {"HSE06": 0.42, "HISS": 0.52, "TASK": 0.47, "r²SCAN": 0.28}}, "charge_states": [{"charge": "+2", "formation_energy_eV": {"HSE06": 4.51, "HISS": 4.46, "r²SCAN": 4.49}, "in_HSE06": {"net_spin_moment_mu_B": 0, "atoms": [{"atom": "Si85", "bonds_angstrom": {"Si73": 2.351, "Si76": 2.36, "Si93": 2.377}, "bond_angles_degrees": [107.7, 115.8, 120.2], "iao_charge": 0.06, "iao_charge_in_the_clean_stack": 0.01}, {"atom": "Si104", "bonds_angstrom": {"Si94": 2.281, "Si113": 2.342, "Si112": 2.42}, "bond_angles_degrees": [103.0, 114.9, 125.9], "iao_charge": 0.08, "iao_charge_in_the_clean_stack": -0.08}, {"atom": "Si87", "bonds_angstrom": {"Si78": 2.33, "Si77": 2.343, "Si99": 2.356}, "bond_angles_degrees": [111.3, 115.7, 117.9], "iao_charge": 0.09, "iao_charge_in_the_clean_stack": 0.01}, {"atom": "Si105", "bonds_angstrom": {"Si95": 2.344, "Si109": 2.4, "Si114": 2.413}, "bond_angles_degrees": [104.1, 118.1, 124.2], "iao_charge": -0.13, "iao_charge_in_the_clean_stack": -0.13}], "distances_across_the_defect_angstrom": {"Si85–Si87": 4.3, "Si85–Si105": 4.35, "Si85–Si104": 4.45, "Si87–Si105": 4.47, "Si104–Si87": 4.54, "Si104–Si105": 4.77}, "largest_move_of_a_host_atom_angstrom": {"within 5 Å": 0.45, "beyond": 0.07}, "hirshfeld_spins": {"Si105": -0.39, "Si85": 0.16, "Si87": 0.16}, "localised_orbitals": [{"eV": -1.26, "spin": "down", "filling": 1.0, "share_on_the_near_atoms": 0.35, "largest_shares": {"Si105": 0.15, "Si104": 0.04, "Si85": 0.03}}, {"eV": -0.14, "spin": "down", "filling": 0.0, "share_on_the_near_atoms": 0.66, "largest_shares": {"Si87": 0.18, "Si85": 0.14, "Si105": 0.1, "Si104": 0.06}}, {"eV": -0.02, "spin": "up", "filling": 0.0, "share_on_the_near_atoms": 0.69, "largest_shares": {"Si104": 0.21, "Si105": 0.14, "Si87": 0.1, "Si85": 0.07}}, {"eV": 0.25, "spin": "up", "filling": 0.0, "share_on_the_near_atoms": 0.68, "largest_shares": {"Si85": 0.21, "Si87": 0.2, "Si104": 0.05, "Si90": 0.04}}], "included_correction_for_periodic_images_eV": 0.23, "near_atoms_angstrom": {"Si85": [-2.08, 0.02, -1.61], "Si105": [0.02, 2.24, 1.48], "Si87": [2.22, 0.01, -1.7], "Si104": [0.04, -2.52, 1.36], "Si114": [2.11, 1.67, 2.54], "Si93": [-3.79, 0.07, 0.04], "Si95": [0.05, 3.84, -0.24], "Si94": [0.0, -3.87, -0.47], "Si73": [-1.88, 1.95, -2.93], "Si99": [3.99, -0.04, -0.15], "Si76": [-1.86, -1.85, -3.03], "Si78": [1.95, 1.95, -2.98], "Si77": [1.95, -1.91, -3.01], "Si112": [-2.03, -2.45, 2.62], "N123": [2.29, 0.2, 3.55], "Si113": [2.17, -2.89, 2.25], "Si109": [-2.02, 2.71, 2.67]}}, "change of HSE06's formation energy in a cell of twice the area, eV": 0.07, "higher_forms_without_the_electronic_search": {"r²SCAN": [{"eV_higher": 0.08, "net_spin_moment_mu_B": 0}]}}, {"charge": "+1", "formation_energy_eV": {"HSE06": 4.23, "HISS": 4.27, "r²SCAN": 4.15}, "in_HSE06": {"net_spin_moment_mu_B": 1, "atoms": [{"atom": "Si85", "bonds_angstrom": {"Si76": 2.355, "Si73": 2.359, "Si93": 2.381}, "bond_angles_degrees": [108.0, 115.1, 120.9], "iao_charge": 0.1, "iao_charge_in_the_clean_stack": 0.01}, {"atom": "Si104", "bonds_angstrom": {"Si94": 2.303, "Si113": 2.369, "Si112": 2.43}, "bond_angles_degrees": [97.7, 109.9, 119.1], "iao_charge": -0.04, "iao_charge_in_the_clean_stack": -0.08}, {"atom": "Si87", "bonds_angstrom": {"Si77": 2.347, "Si78": 2.353, "Si99": 2.376}, "bond_angles_degrees": [108.0, 112.4, 112.6], "iao_charge": -0.03, "iao_charge_in_the_clean_stack": 0.01}, {"atom": "Si105", "bonds_angstrom": {"Si95": 2.354, "Si109": 2.376, "Si114": 2.399}, "bond_angles_degrees": [103.2, 116.4, 124.4], "iao_charge": -0.16, "iao_charge_in_the_clean_stack": -0.13}], "distances_across_the_defect_angstrom": {"Si104–Si87": 4.12, "Si85–Si87": 4.13, "Si85–Si104": 4.21, "Si87–Si105": 4.32, "Si85–Si105": 4.35, "Si104–Si105": 4.47}, "largest_move_of_a_host_atom_angstrom": {"within 5 Å": 0.25, "beyond": 0.08}, "hirshfeld_spins": {"Si105": 0.51, "Si87": 0.3, "Si104": -0.24}, "hyperfine_couplings_MHz": [{"atom": "Si105", "isotope": "Si-29", "isotropic": -216.9, "principal_values": [-340.5, -156.2, -154.0]}, {"atom": "Si87", "isotope": "Si-29", "isotropic": -156.5, "principal_values": [-230.9, -119.5, -119.1]}, {"atom": "Si104", "isotope": "Si-29", "isotropic": 60.3, "principal_values": [28.4, 30.7, 121.7]}, {"atom": "Si109", "isotope": "Si-29", "isotropic": -36.5, "principal_values": [-39.4, -36.2, -34.0]}], "localised_orbitals": [{"eV": -0.58, "spin": "up", "filling": 1.0, "share_on_the_near_atoms": 0.34, "largest_shares": {"Si105": 0.11, "Si87": 0.09, "Si85": 0.03, "Si15": 0.02}}, {"eV": 0.22, "spin": "down", "filling": 0.0, "share_on_the_near_atoms": 0.68, "largest_shares": {"Si85": 0.22, "Si104": 0.17, "Si87": 0.08}}, {"eV": 0.47, "spin": "up", "filling": 0.0, "share_on_the_near_atoms": 0.69, "largest_shares": {"Si85": 0.33, "Si87": 0.13, "Si90": 0.05, "Si93": 0.05}}, {"eV": 0.72, "spin": "up", "filling": 0.0, "share_on_the_near_atoms": 0.74, "largest_shares": {"Si104": 0.43}}], "included_correction_for_periodic_images_eV": 0.05, "near_atoms_angstrom": {"Si104": [0.03, -2.27, 1.25], "Si87": [2.05, -0.04, -1.58], "Si85": [-2.09, -0.02, -1.61], "Si105": [0.0, 2.19, 1.5], "Si114": [2.1, 1.68, 2.54], "Si93": [-3.8, 0.06, 0.05], "Si95": [0.05, 3.81, -0.21], "Si94": [0.0, -3.86, -0.42], "Si99": [3.95, -0.06, -0.16], "Si73": [-1.88, 1.93, -2.92], "Si78": [1.95, 1.88, -2.93], "Si76": [-1.86, -1.88, -3.03], "Si77": [1.96, -1.92, -2.99], "Si112": [-1.99, -2.43, 2.59], "Si113": [2.11, -2.87, 2.21], "N123": [2.29, 0.2, 3.56], "Si109": [-1.99, 2.72, 2.68]}}, "change of HSE06's formation energy in a cell of twice the area, eV": 0.04}, {"charge": "0", "formation_energy_eV": {"HSE06": 4.29, "HISS": 4.41, "r²SCAN": 4.03}, "in_HSE06": {"net_spin_moment_mu_B": 0, "atoms": [{"atom": "Si85", "bonds_angstrom": {"Si73": 2.355, "Si76": 2.37, "Si93": 2.412}, "bond_angles_degrees": [105.4, 111.4, 114.5], "iao_charge": -0.03, "iao_charge_in_the_clean_stack": 0.01}, {"atom": "Si104", "bonds_angstrom": {"Si94": 2.319, "Si113": 2.362, "Si112": 2.412}, "bond_angles_degrees": [95.6, 107.0, 118.2], "iao_charge": -0.11, "iao_charge_in_the_clean_stack": -0.08}, {"atom": "Si87", "bonds_angstrom": {"Si77": 2.353, "Si78": 2.355, "Si99": 2.392}, "bond_angles_degrees": [107.1, 109.8, 111.0], "iao_charge": -0.04, "iao_charge_in_the_clean_stack": 0.01}, {"atom": "Si105", "bonds_angstrom": {"Si95": 2.355, "Si109": 2.376, "Si114": 2.405}, "bond_angles_degrees": [103.0, 116.1, 124.2], "iao_charge": -0.15, "iao_charge_in_the_clean_stack": -0.13}], "distances_across_the_defect_angstrom": {"Si85–Si87": 3.86, "Si104–Si87": 4.05, "Si85–Si104": 4.08, "Si85–Si105": 4.15, "Si87–Si105": 4.25, "Si104–Si105": 4.38}, "largest_move_of_a_host_atom_angstrom": {"within 5 Å": 0.2, "beyond": 0.07}, "hirshfeld_spins": {"Si105": 0.51, "Si104": -0.47, "Si85": -0.37, "Si87": 0.35}, "localised_orbitals": [{"eV": -0.19, "spin": "up", "filling": 1.0, "share_on_the_near_atoms": 0.47, "largest_shares": {"Si87": 0.16, "Si105": 0.12, "Si77": 0.03, "Si72": 0.03}}, {"eV": -0.06, "spin": "down", "filling": 1.0, "share_on_the_near_atoms": 0.6, "largest_shares": {"Si85": 0.19, "Si104": 0.18, "Si113": 0.03, "Si73": 0.03}}, {"eV": 1.05, "spin": "down", "filling": 0.0, "share_on_the_near_atoms": 0.68, "largest_shares": {"Si87": 0.34, "Si85": 0.09, "Si99": 0.05}}, {"eV": 1.08, "spin": "up", "filling": 0.0, "share_on_the_near_atoms": 0.68, "largest_shares": {"Si85": 0.29, "Si87": 0.09, "Si104": 0.06, "Si93": 0.05}}, {"eV": 1.21, "spin": "down", "filling": 0.0, "share_on_the_near_atoms": 0.76, "largest_shares": {"Si105": 0.44}}], "included_correction_for_periodic_images_eV": 0.0, "near_atoms_angstrom": {"Si85": [-1.89, 0.03, -1.54], "Si87": [1.97, -0.03, -1.57], "Si104": [0.06, -2.19, 1.27], "Si105": [-0.01, 2.18, 1.48], "Si114": [2.09, 1.67, 2.53], "Si93": [-3.75, 0.06, -0.01], "Si95": [0.05, 3.81, -0.22], "Si94": [0.0, -3.83, -0.38], "Si99": [3.92, -0.07, -0.19], "Si76": [-1.86, -1.82, -3.01], "Si73": [-1.9, 1.93, -2.93], "Si78": [1.94, 1.88, -2.94], "Si77": [1.96, -1.9, -2.99], "Si112": [-1.96, -2.44, 2.57], "Si113": [2.1, -2.9, 2.22], "N123": [2.29, 0.19, 3.56], "Si109": [-2.0, 2.71, 2.67]}}, "change of HSE06's formation energy in a cell of twice the area, eV": -0.07, "higher_forms_without_the_electronic_search": {"r²SCAN": [{"eV_higher": 0.22, "net_spin_moment_mu_B": 0}, {"eV_higher": 0.62, "net_spin_moment_mu_B": 0, "new_bonds_angstrom": {"Si85–Si87": 2.54, "Si85–Si104": 2.34, "Si93–Si104": 2.46, "Si104–Si105": 2.52}, "broken_bonds_angstrom": {"Si85–Si93": 3.66, "Si94–Si104": 4.03, "Si104–Si112": 3.05, "Si104–Si113": 4.52}}]}}, {"charge": "−1", "formation_energy_eV": {"HSE06": 5.05, "HISS": 5.48, "r²SCAN": 4.56}, "in_HSE06": {"net_spin_moment_mu_B": 1, "atoms": [{"atom": "Si85", "bonds_angstrom": {"Si73": 2.38, "Si76": 2.387, "Si93": 2.439}, "bond_angles_degrees": [100.6, 106.1, 109.4], "iao_charge": -0.11, "iao_charge_in_the_clean_stack": 0.01}, {"atom": "Si104", "bonds_angstrom": {"Si94": 2.322, "Si113": 2.375, "Si112": 2.407}, "bond_angles_degrees": [94.2, 106.5, 117.0], "iao_charge": -0.11, "iao_charge_in_the_clean_stack": -0.08}, {"atom": "Si87", "bonds_angstrom": {"Si78": 2.371, "Si77": 2.372, "Si99": 2.422}, "bond_angles_degrees": [101.9, 103.6, 104.8], "iao_charge": -0.16, "iao_charge_in_the_clean_stack": 0.01}, {"atom": "Si105", "bonds_angstrom": {"Si95": 2.354, "Si109": 2.371, "Si114": 2.401}, "bond_angles_degrees": [103.0, 115.7, 124.6], "iao_charge": -0.15, "iao_charge_in_the_clean_stack": -0.13}], "distances_across_the_defect_angstrom": {"Si85–Si87": 3.49, "Si85–Si104": 3.84, "Si104–Si87": 3.84, "Si85–Si105": 4.0, "Si87–Si105": 4.08, "Si104–Si105": 4.34}, "largest_move_of_a_host_atom_angstrom": {"within 5 Å": 0.19, "beyond": 0.07}, "hirshfeld_spins": {"Si105": -0.52, "Si104": 0.46, "Si85": 0.31, "Si87": 0.26}, "hyperfine_couplings_MHz": [{"atom": "Si85", "isotope": "Si-29", "isotropic": -420.8, "principal_values": [-486.8, -388.7, -386.9]}, {"atom": "Si87", "isotope": "Si-29", "isotropic": -416.0, "principal_values": [-466.8, -391.2, -390.0]}, {"atom": "Si104", "isotope": "Si-29", "isotropic": -335.2, "principal_values": [-446.1, -280.9, -278.7]}, {"atom": "Si105", "isotope": "Si-29", "isotropic": 246.9, "principal_values": [181.0, 182.1, 377.6]}], "localised_orbitals": [{"eV": 0.21, "spin": "up", "filling": 1.0, "share_on_the_near_atoms": 0.59, "largest_shares": {"Si104": 0.24, "Si85": 0.09, "Si87": 0.06, "Si113": 0.04}}, {"eV": 0.23, "spin": "down", "filling": 1.0, "share_on_the_near_atoms": 0.66, "largest_shares": {"Si105": 0.19, "Si87": 0.15, "Si85": 0.09, "Si104": 0.04}}, {"eV": 0.61, "spin": "up", "filling": 1.0, "share_on_the_near_atoms": 0.71, "largest_shares": {"Si87": 0.24, "Si85": 0.2, "Si99": 0.06, "Si93": 0.06}}, {"eV": 1.45, "spin": "down", "filling": 0.0, "share_on_the_near_atoms": 0.55, "largest_shares": {"Si85": 0.19, "Si87": 0.1, "Si93": 0.05, "Si104": 0.04}}, {"eV": 1.5, "spin": "up", "filling": 0.0, "share_on_the_near_atoms": 0.74, "largest_shares": {"Si105": 0.43}}, {"eV": 1.53, "spin": "down", "filling": 0.0, "share_on_the_near_atoms": 0.67, "largest_shares": {"Si104": 0.35, "Si87": 0.06}}], "included_correction_for_periodic_images_eV": 0.06, "near_atoms_angstrom": {"Si85": [-1.71, 0.01, -1.42], "Si87": [1.78, -0.02, -1.45], "Si104": [0.03, -2.15, 1.23], "Si105": [-0.02, 2.17, 1.47], "Si114": [2.09, 1.67, 2.51], "Si93": [-3.73, 0.05, -0.05], "Si95": [0.05, 3.8, -0.22], "Si94": [-0.01, -3.83, -0.38], "Si99": [3.88, -0.06, -0.25], "Si73": [-1.88, 1.87, -2.89], "Si76": [-1.85, -1.79, -2.98], "Si78": [1.95, 1.83, -2.92], "Si77": [1.96, -1.85, -2.95], "Si112": [-1.96, -2.44, 2.55], "Si113": [2.07, -2.89, 2.19], "N123": [2.28, 0.19, 3.55], "Si109": [-2.0, 2.71, 2.65]}}, "change of HSE06's formation energy in a cell of twice the area, eV": 0.01, "higher_forms_without_the_electronic_search": {"r²SCAN": [{"eV_higher": 0.61, "net_spin_moment_mu_B": 1, "new_bonds_angstrom": {"Si85–Si90": 2.54}, "broken_bonds_angstrom": {"Si90–Si93": 3.67}}]}}, {"charge": "−2", "formation_energy_eV": {"HSE06": 6.15, "HISS": 6.95, "r²SCAN": 5.43}, "in_HSE06": {"net_spin_moment_mu_B": 2, "atoms": [{"atom": "Si85", "bonds_angstrom": {"Si73": 2.385, "Si76": 2.389, "Si93": 2.44}, "bond_angles_degrees": [100.6, 105.5, 109.6], "iao_charge": -0.06, "iao_charge_in_the_clean_stack": 0.01}, {"atom": "Si104", "bonds_angstrom": {"Si94": 2.33, "Si113": 2.381, "Si112": 2.404}, "bond_angles_degrees": [92.4, 105.0, 115.2], "iao_charge": -0.12, "iao_charge_in_the_clean_stack": -0.08}, {"atom": "Si87", "bonds_angstrom": {"Si77": 2.374, "Si78": 2.375, "Si99": 2.431}, "bond_angles_degrees": [101.2, 102.6, 103.1], "iao_charge": -0.18, "iao_charge_in_the_clean_stack": 0.01}, {"atom": "Si105", "bonds_angstrom": {"Si109": 2.364, "Si95": 2.387, "Si114": 2.4}, "bond_angles_degrees": [96.4, 107.4, 116.7], "iao_charge": -0.36, "iao_charge_in_the_clean_stack": -0.13}], "distances_across_the_defect_angstrom": {"Si85–Si87": 3.44, "Si85–Si105": 3.71, "Si104–Si87": 3.76, "Si85–Si104": 3.76, "Si87–Si105": 3.85, "Si104–Si105": 3.97}, "largest_move_of_a_host_atom_angstrom": {"within 5 Å": 0.2, "beyond": 0.06}, "hirshfeld_spins": {"Si104": 0.47, "Si85": 0.36, "Si87": 0.2, "Si105": 0.12}, "hyperfine_couplings_MHz": [{"atom": "Si85", "isotope": "Si-29", "isotropic": -260.8, "principal_values": [-298.3, -242.1, -241.9]}, {"atom": "Si104", "isotope": "Si-29", "isotropic": -204.9, "principal_values": [-259.9, -178.3, -176.5]}, {"atom": "Si87", "isotope": "Si-29", "isotropic": -166.8, "principal_values": [-183.4, -158.8, -158.1]}, {"atom": "Si105", "isotope": "Si-29", "isotropic": -50.2, "principal_values": [-61.8, -44.8, -44.1]}], "localised_orbitals": [{"eV": 0.46, "spin": "up", "filling": 1.0, "share_on_the_near_atoms": 0.61, "largest_shares": {"Si104": 0.17, "Si85": 0.09, "Si105": 0.08, "Si87": 0.06}}, {"eV": 0.74, "spin": "up", "filling": 1.0, "share_on_the_near_atoms": 0.76, "largest_shares": {"Si105": 0.26, "Si104": 0.11, "Si87": 0.1, "Si85": 0.06}}, {"eV": 0.89, "spin": "down", "filling": 1.0, "share_on_the_near_atoms": 0.74, "largest_shares": {"Si105": 0.28, "Si87": 0.15, "Si109": 0.05}}, {"eV": 0.96, "spin": "up", "filling": 1.0, "share_on_the_near_atoms": 0.71, "largest_shares": {"Si85": 0.17, "Si87": 0.17, "Si105": 0.09, "Si99": 0.05}}, {"eV": 1.82, "spin": "down", "filling": 0.0, "share_on_the_near_atoms": 0.54, "largest_shares": {"Si85": 0.15, "Si104": 0.14, "Si87": 0.05, "Si73": 0.03}}, {"eV": 1.87, "spin": "down", "filling": 0.0, "share_on_the_near_atoms": 0.63, "largest_shares": {"Si104": 0.21, "Si87": 0.08, "Si105": 0.07, "Si85": 0.06}}], "included_correction_for_periodic_images_eV": 0.27, "near_atoms_angstrom": {"Si85": [-1.7, 0.0, -1.41], "Si87": [1.74, -0.03, -1.43], "Si105": [-0.1, 1.87, 1.36], "Si104": [0.02, -2.09, 1.2], "Si114": [2.01, 1.69, 2.48], "Si93": [-3.72, 0.06, -0.04], "Si95": [0.04, 3.73, -0.13], "Si94": [-0.01, -3.82, -0.36], "Si99": [3.86, -0.05, -0.25], "Si73": [-1.87, 1.88, -2.88], "Si76": [-1.85, -1.79, -2.98], "Si78": [1.96, 1.83, -2.9], "Si77": [1.97, -1.84, -2.95], "Si112": [-1.95, -2.43, 2.54], "Si113": [2.05, -2.87, 2.17], "N123": [2.27, 0.2, 3.54], "Si109": [-1.92, 2.7, 2.63]}}, "change of HSE06's formation energy in a cell of twice the area, eV": -0.02, "higher_forms_without_the_electronic_search": {"HSE06": [{"eV_higher": 0.07, "net_spin_moment_mu_B": 0}], "r²SCAN": [{"eV_higher": 0.04, "net_spin_moment_mu_B": 0}, {"eV_higher": 0.18, "net_spin_moment_mu_B": 0, "broken_bonds_angstrom": {"Si73–Si85": 2.69}}]}}, {"charge": "−3", "formation_energy_eV": {"HSE06": 7.68, "HISS": 8.94, "r²SCAN": 6.57}, "in_HSE06": {"net_spin_moment_mu_B": 1, "atoms": [{"atom": "Si85", "bonds_angstrom": {"Si73": 2.392, "Si76": 2.429, "Si93": 2.494}, "bond_angles_degrees": [97.3, 102.0, 103.1], "iao_charge": -0.07, "iao_charge_in_the_clean_stack": 0.01}, {"atom": "Si104", "bonds_angstrom": {"Si94": 2.357, "Si113": 2.391, "Si112": 2.419}, "bond_angles_degrees": [86.5, 97.2, 107.7], "iao_charge": -0.31, "iao_charge_in_the_clean_stack": -0.08}, {"atom": "Si87", "bonds_angstrom": {"Si77": 2.381, "Si78": 2.389, "Si99": 2.475}, "bond_angles_degrees": [100.1, 100.5, 101.2], "iao_charge": -0.12, "iao_charge_in_the_clean_stack": 0.01}, {"atom": "Si105", "bonds_angstrom": {"Si109": 2.372, "Si95": 2.391, "Si114": 2.429}, "bond_angles_degrees": [95.7, 106.2, 114.7], "iao_charge": -0.33, "iao_charge_in_the_clean_stack": -0.13}], "distances_across_the_defect_angstrom": {"Si85–Si87": 3.18, "Si85–Si105": 3.46, "Si104–Si87": 3.52, "Si85–Si104": 3.54, "Si104–Si105": 3.72, "Si87–Si105": 3.74}, "largest_move_of_a_host_atom_angstrom": {"within 5 Å": 0.4, "beyond": 0.1}, "hirshfeld_spins": {"Si85": 0.2, "Si87": 0.17, "Si105": 0.07, "Si99": 0.06}, "hyperfine_couplings_MHz": [{"atom": "Si85", "isotope": "Si-29", "isotropic": -492.5, "principal_values": [-524.8, -477.5, -475.1]}, {"atom": "Si87", "isotope": "Si-29", "isotropic": -398.5, "principal_values": [-425.6, -385.7, -384.2]}, {"atom": "Si105", "isotope": "Si-29", "isotropic": -93.1, "principal_values": [-106.5, -87.7, -85.2]}, {"atom": "Si99", "isotope": "Si-29", "isotropic": -75.5, "principal_values": [-83.7, -72.3, -70.5]}], "localised_orbitals": [{"eV": 1.03, "spin": "down", "filling": 1.0, "share_on_the_near_atoms": 0.7, "largest_shares": {"Si105": 0.21, "Si87": 0.12, "Si104": 0.07, "Si85": 0.05}}, {"eV": 1.14, "spin": "up", "filling": 1.0, "share_on_the_near_atoms": 0.72, "largest_shares": {"Si104": 0.2, "Si85": 0.15, "Si87": 0.06, "Si113": 0.05}}, {"eV": 1.32, "spin": "down", "filling": 1.0, "share_on_the_near_atoms": 0.74, "largest_shares": {"Si104": 0.25, "Si105": 0.11, "Si85": 0.08, "Si113": 0.04}}, {"eV": 1.41, "spin": "up", "filling": 1.0, "share_on_the_near_atoms": 0.69, "largest_shares": {"Si105": 0.12, "Si104": 0.12, "Si87": 0.1, "Si85": 0.1}}, {"eV": 2.01, "spin": "down", "filling": 0.0, "share_on_the_near_atoms": 0.39, "largest_shares": {"Si85": 0.1, "Si87": 0.08, "Si105": 0.04, "Si93": 0.03}}], "included_correction_for_periodic_images_eV": 0.59, "near_atoms_angstrom": {"Si85": [-1.53, 0.08, -1.34], "Si87": [1.65, -0.04, -1.41], "Si104": [0.07, -1.88, 1.14], "Si105": [-0.14, 1.83, 1.3], "Si114": [1.99, 1.65, 2.46], "Si93": [-3.67, 0.06, -0.06], "Si95": [0.04, 3.74, -0.13], "Si94": [0.0, -3.76, -0.27], "Si99": [3.84, -0.07, -0.25], "Si76": [-1.82, -1.73, -2.93], "Si73": [-1.87, 1.88, -2.87], "Si78": [1.94, 1.82, -2.89], "Si112": [-1.85, -2.44, 2.49], "Si77": [1.95, -1.85, -2.93], "Si113": [1.99, -2.89, 2.15], "N123": [2.27, 0.18, 3.54], "Si109": [-1.92, 2.68, 2.61]}}, "change of HSE06's formation energy in a cell of twice the area, eV": -0.1}], "HSE06's levels beyond that range, without the electronic search, eV": {"−3/−4": 1.51}, "charges_tried_and_not_held": {"HSE06": {"+3": "a hole lay in the stack's own filled states, wholly or in part"}, "r²SCAN": {"+3": "a hole lay in the stack's own filled states, wholly or in part", "−4": "an electron lay in the stack's own empty states, wholly or in part"}}, "agreement_of_the_functionals": {"formation_energies_of_one_sign": "6 of 6"}, "run_times": ["r²SCAN relaxation in our DFT code, 73 runs (243 to 244 atoms): 43 to 1,030 s each on 16 vCPUs (AMD EPYC, Intel Xeon).", "search of the defect's forms with the learned potential PET-MAD, 2 runs (243 atoms): 439 to 554 s each on 16 vCPUs (AMD EPYC).", "r²SCAN single point with a search for lower states in our DFT code, 9 runs (243 to 244 atoms): 87 to 760 s each on 16 vCPUs (AMD EPYC, Intel Xeon).", "r²SCAN rough single points on the proposed forms in our DFT code, 3 runs (243 atoms): 86 to 111 s each on 16 vCPUs (AMD EPYC).", "relaxations with a learned potential, and not DFT, 12 runs (243 atoms): 3 to 13 s each on one shared H100.", "HSE06 relaxation in our DFT code, 8 runs (243 to 244 atoms): 251 to 4,258 s each on 16 vCPUs (AMD EPYC, Intel Xeon).", "HSE06 single point with a search for lower states in our DFT code, 2 runs (243 to 244 atoms): 364 to 1,510 s each on 32 vCPUs (AMD EPYC).", "HSE06 relaxation in our DFT code, 6 runs (243 to 487 atoms): 21 to 103 s each on one H100.", "HSE06 single point with a search for lower states in our DFT code, 13 runs (243 atoms): 33 to 123 s each on one H100.", "HISS single point with a search for lower states in our DFT code, 6 runs (243 atoms): 63 to 126 s each on one H100.", "HISS single point with a search for lower states in our DFT code (244 atoms): 365 s on 32 vCPUs (AMD EPYC).", "TASK single point with a search for lower states in our DFT code, 7 runs (243 to 244 atoms): 93 to 797 s each on 16 vCPUs (AMD EPYC, Intel Xeon).", "HSE06 relaxation in our DFT code (488 atoms): 35 s on one H200.", "HSE06 relaxation in our DFT code, 2 runs (487 atoms): 2,816 to 3,859 s each on 32 vCPUs (AMD EPYC, Intel Xeon)."]}